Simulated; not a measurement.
{"formula": "K3Li(SeO3)2", "space_group": "P-3m1", "property": "Bader charges", "method": {"name": "r²SCAN, with Bader's analysis of the density", "program": "our DFT code", "known_error": "In our tests on over 100 crystals, our DFT code's and VASP's mean charges of an element differed by 0.01 e in the median, and by about 0.3 e at most, in perchlorates, where our DFT code's match a calculation with all the electrons."}, "notes": ["A Bader charge is not an oxidation state: in a salt it's usually smaller, and in an alloy it also counts how the atoms share the space.", "Our own script averages the atoms' charges, and gives any maximum of the density on a bond between two like atoms of a non-metal or metalloid to those atoms.", "The remaining notes are on the crystal's structure and ground state.", "The gap in r²SCAN is typically 20 to 30% too narrow, by our tests."], "values": {"mean_charges_e": {"K": 0.85, "Li": 0.94, "Se": 1.91, "O": -1.22}, "mean_basin_volumes_Å3": {"K": 18.9, "Li": 3.8, "Se": 19.1, "O": 16.7}}, "structure": {"cell": {"a": 5.776, "c": 6.894}, "sites": [["K", "1a", 0, 0, 0], ["K", "2d", "1/3", "2/3", 0.3499], ["Li", "1b", 0, 0, 0.5], ["Se", "2d", "1/3", "2/3", 0.8086], ["O", "6i", 0.1798, 0.8202, 0.705]], "relaxed_in": "r²SCAN", "starting_structure": "a calculated one from the Alexandria database"}, "ground_state": {"method": "r²SCAN", "program": "our DFT code", "energy_above_hull_meV_per_atom": 40, "magnetic_order": "none"}, "run_times": {"this_property": ["Our DFT code, r²SCAN single point with Bader charges (12 atoms, 243 k-points): 16 s on 4 vCPUs (Intel Xeon)."]}}